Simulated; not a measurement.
{"formula": "Li2TiGeO5", "space_group": "P4/nmm", "property": "the electronic and static permittivities, Born charges and optical vibrations at Γ", "method": {"name": "the dielectric response, starting from the crystal as relaxed in revPBE+D3", "program": "our DFT code", "run_in": "revPBE+D3", "as_run": ["Our DFT code calculated the response to a field and the vibrations at Γ by perturbation theory in revPBE+D3, for the relaxed crystal."], "by_quantity": ["birefringence: revPBE+D3, of the electrons alone, at long wavelengths; in size", "refractive index: revPBE+D3, of the electrons alone, at long wavelengths"], "in_general": "Perturbation theory gives the electronic permittivity and, except in most magnets, the Born charges. Where it can't take the ground state's functional, another stands in. Harmonic vibrations give the ions' part. Against measurements, r²SCAN's electronic permittivity was typically 5% off (HSE06's 2%), at worst 31% high or 66% low, and the top frequency 3%. Across 120 crystals, r²SCAN's static permittivity was typically 4% off below 20, and 21% above. Our DFT code gives the electrons' response and force constants. A repeat uses VASP. Our own scripts take slopes where runs give only forces or Berry phases, impose symmetry and sum rules, find the modes, and apply Gonze and Lee's formulas."}, "notes": ["Our DFT code calculated the response to a field and the vibrations at Γ by perturbation theory in revPBE+D3, for the relaxed crystal."], "caution": "Some of these results are doubtful; see the notes after them.", "structure": {"origin_choice": 2, "cell": {"a": 6.619, "c": 4.422}, "sites": [["Li", "4d", 0, 0, 0], ["Ti", "2c", 0.25, 0.25, 0.3912], ["Ge", "2b", 0.75, 0.25, 0.5], ["O", "2c", 0.25, 0.25, 0.7772], ["O", "8i", 0.25, 0.5363, 0.2614]], "relaxed_in": "revPBE+D3", "starting_structure": "a calculated one from the Materials Project"}, "values": {"electronic_permittivity": 3.72, "static_permittivity": null, "refractive_index": 1.929, "birefringence": 0.091, "lowest_optical_vibration_at_Γ_in_cm⁻¹": -38, "highest_vibration_at_Γ_without_the_longitudinal_shift_in_cm⁻¹": 838, "highest_vibration_at_Γ_with_the_longitudinal_shift_in_cm⁻¹": 916}, "notes_on_the_results": {"notes": ["Electronic permittivity ε∞, with the ions held: 3.84 in the plane of a and b and 3.49 along c, with a mean of 3.72. Well below the gap and above the vibrations, the mean gives a refractive index of 1.929, and the birefringence is 0.091, with the lower index for a field along c.", "Born charges in e, as means over directions: Li +1.14 (principal values +0.98, +1.07 and +1.38), Ti +4.18 (principal values +3.40, +4.58 and +4.58), Ge +3.43 (principal values +2.32, +3.99 and +3.99), O1 −1.72 (principal values −3.03, −1.07 and −1.07), O2 −2.04 (principal values −3.35, −1.44 and −1.35).", "The static permittivity is too unsure to count as a result. A polar vibration, at 38i cm⁻¹, is too near zero to tell whether the crystal would distort, since for such a vibration a real frequency under 43 cm⁻¹ can't be told from an imaginary one. From the electrons and the real vibrations alone, the static permittivity would be 11.3 in the plane of a and b and 9.27 along c, with a mean of 10.6.", "Optical vibrations at Γ, without the longitudinal shift, run from 38i to 838 cm⁻¹, and number 51. The lowest one's kinetic energy is 61% Li and 38% O, and the highest one's 87% O. With the field that a long polar wave brings, the highest frequency in any direction is 916 cm⁻¹, and that vibration's kinetic energy is 75% O and 20% Ti.", "By site, the lowest vibration's kinetic energy is 61% Li and 35% O1."], "on_the_method": {"caveats": ["The static permittivity is too unsure to count as a result. A polar vibration, at 38i cm⁻¹, is too near zero to tell whether the crystal would distort, since for such a vibration a real frequency under 43 cm⁻¹ can't be told from an imaginary one."]}}, "run_times": {"this_calculation": ["Our DFT code, revPBE+D3 DFPT Γ-point phonons, permittivity and Born charges with their ground state (18 atoms, 48 k-points, further k-points of its own for the field's response): 11 s on 16 vCPUs (AMD EPYC)."]}}